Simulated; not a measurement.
{"formula": "Ni3InGe2", "space_group": "P6/mmm", "property": "plasma frequency and Fermi velocity", "method": {"name": "r²SCAN", "program": "The DFT code and BoltzTraP2 26.3.1", "known_error": "In our tests on 28 metals, its plasma frequencies missed the measured ones by 13% in the median and were mostly too high, most of all in the magnets Fe and FeSn, at 1.7 and 2.6 times the measured."}, "notes": ["BoltzTraP2 interpolated the bands from 481 irreducible k-points. The sums over the Fermi surface are at 300 K, without spin–orbit coupling. The plasma frequency is Drude's, unscreened. All electrons are taken to have one mean free path λ, which isn't calculated. Correlations that make electrons heavier are left out."], "structure": {"cell": {"a": 5.17, "c": 3.814}, "sites": [["Ni", "3f", 0.5, 0, 0], ["In", "1a", 0, 0, 0], ["Ge", "2d", "1/3", "2/3", 0.5]], "relaxed_in": "r²SCAN", "starting_structure": "a calculated one, made by putting other elements into a structure from the Materials Project or the Crystallography Open Database and relaxing it with the learned potential PET-OMat"}, "values": {"plasma_frequency_eV": 4.71, "rms_fermi_velocity_1e5_m_per_s": 6.92, "resistivity_times_mean_free_path_1e-16_ohm_m2": 16.2, "lowest_plasma_frequency_eV": 3.34, "highest_plasma_frequency_eV": 6.64, "resistivity_times_mean_free_path_along_best_axis_1e-16_ohm_m2": 9.1, "resistivity_times_mean_free_path_along_worst_axis_1e-16_ohm_m2": 26.7}, "ground_state": {"method": "r²SCAN", "program": "dft", "energy_above_hull_meV_per_atom": 0, "magnetic_order": "none"}, "notes_on_the_results": {"notes": ["The plasma frequency is 3.34 eV in the ab plane and 6.64 along c, with a root mean square of 4.71. On their own k-mesh, these sums have 0.26 states per eV and atom at the Fermi level.", "The resistivity times λ is 26.7 × 10⁻¹⁶ Ω m² in the ab plane and 9.10 along c, with a harmonic mean of 16.2."]}, "run_times": {"this_property": ["r²SCAN single point with band energies, 4 runs (6 atoms, 640 k-points): from 12 s (bands at 84 k-points) to 23 s (bands at 320 k-points) on 4 vCPUs (AMD EPYC), summing to 69 s.", "r²SCAN single point with band energies (6 atoms, 640 k-points, bands at 481 k-points): 7 s on 16 vCPUs (AMD EPYC).", "BoltzTraP2, band interpolation and Boltzmann transport, 3 runs (6 atoms, 5 bands): from 7 s (189 irreducible k-points) to 9 s (84 irreducible k-points) on 4 vCPUs, summing to 24 s.", "Together these used 8.1 vCPU-minutes."]}}